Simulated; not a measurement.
{"formula": "Sc2Co5InSi2", "space_group": "P4/mbm", "property": "orbital make-up of the electronic states", "method": {"name": "r²SCAN, with Löwdin's projections of the states", "program": "our DFT code", "known_error": "In our tests on 61 crystals, our DFT code and VASP agreed within 0.05 eV on a centre and 1 point on a share nine times in ten, but another choice of orbitals often changes a share by 10 to 60% of itself, and typically moves a centre by 0.1 eV, or by 0.3 for an early metal's d and 0.7 for a metal's p."}, "notes": ["Our DFT code projects the states on free atoms' orbitals, made orthogonal by Löwdin's method, and our own script averages over energy, so counts and shares are approximate.", "A shell's centre is the mean energy of the middle 80% of its filled states, over all its element's atoms, and its marks are the means around their 10% and 90% points. Its count includes its share of the bonds, so a formally empty shell has one too.", "Energies are from the Fermi level, and states are counted down to −12 eV, or −17 for Sc 3d, In 5s, In 5p and Si 3p. A shell may have gaps between its marks, so its centre is a mean and needn't be a level. Weight in a distant band can pull a mark far out, and the centre too.", "Densities of states are of both spins, and are converged to about 5%, except beside narrow peaks and in dips. Those at the Fermi level are averaged over about 0.1 eV, so beside a steep edge they take in its tail.", "The rest of the states lies in shells that aren't named, such as most elements' outer s, or in no orbital, as between the atoms. Most metals' empty p shells aren't projected on, so their neighbours' counts and shares take in part of that weight.", "The d shell of Sc is wide enough to take in part of the neighbours' states, so its weight in the filled states and at the Fermi level can be too high.", "These states are calculated without spin–orbit coupling, which would split In 5p.", "The remaining notes are on the crystal's structure and ground state.", "r²SCAN puts the magnetic metals Cr, Fe and Co too low in energy beside many of their compounds, so one that has been made can seem unstable, most of all where that element is among its competing phases.", "r²SCAN can give a metal moments that are too large, or that the real one lacks, and can choose the wrong order."], "caution": "The crystal's structure or ground state is in some doubt; see the notes after the results.", "values": {"filled_shells": {"Sc 3d": {"electrons_per_atom": 1.9, "centre_eV": -2.16, "lower_mark_eV": -5.8, "upper_mark_eV": -0.5}, "Co 3d": {"electrons_per_atom": 8.0, "centre_eV": -1.99, "lower_mark_eV": -3.8, "upper_mark_eV": -0.8}, "In 5s": {"electrons_per_atom": 1.2, "centre_eV": -6.41, "lower_mark_eV": -8.3, "upper_mark_eV": -3.5}, "In 5p": {"electrons_per_atom": 2.6, "centre_eV": -3.23, "lower_mark_eV": -6.7, "upper_mark_eV": -1.1}, "Si 3p": {"electrons_per_atom": 3.0, "centre_eV": -4.29, "lower_mark_eV": -6.6, "upper_mark_eV": -1.7}}, "states_at_the_fermi_level_per_eV_per_atom": 0.37, "mean_states_per_eV_per_atom_in_ranges_from_the_fermi_level": {"−1.5 to 0 eV": 1.16, "−0.3 to 0 eV": 0.43, "0 to 0.3 eV": 0.37, "0 to 1.5 eV": 0.62}, "shares_at_the_fermi_level_percent": {"Co 3d": 45, "Sc 3d": 22, "Si 3p": 7, "In 5p": 3, "In 5s": 1, "the rest": 23}, "states_at_the_fermi_level_per_eV_per_atom_of_its_element": {"Sc 3d": 0.4, "Co 3d": 0.34, "In 5s": 0.026, "In 5p": 0.095, "Si 3p": 0.13}}, "structure": {"cell": {"a": 9.268, "c": 3.218}, "sites": [["Sc", "4g", 0.1763, 0.6763, 0], ["Co", "2c", 0, 0.5, 0.5], ["Co", "8j", 0.066, 0.2197, 0.5], ["In", "2a", 0, 0, 0], ["Si", "4g", 0.3812, 0.8812, 0]], "relaxed_in": "r²SCAN", "starting_structure": "a calculated one from the Alexandria database"}, "ground_state": {"method": "r²SCAN", "program": "our DFT code", "energy_above_hull_meV_per_atom": 100, "magnetic_order": "antiferromagnetic", "kind_of_order_is_decided_in_this_method": false}, "notes_on_the_results": {"notes": ["Within 1.5 eV of the Fermi level the density of states, per eV and atom and averaged over about 0.1 eV, is highest (2.08) at the lower end of that range. Within 1.5 eV of the Fermi level it is lowest (0.36) at +0.10 eV.", "The remaining notes are on the crystal's structure and ground state.", "The magnetic order is undecided, since the lowest states are too close to rank with confidence.", "In its magnetic order, a distortion strains the crystal by up to 1.0% and shifts atoms by up to 0.02 Å, which is averaged out in the structure that is given."]}, "run_times": {"this_property": ["Our DFT code, r²SCAN single point with density of states, 2 runs (40 atoms, 500-point k-mesh for the density of states, spin-polarised): 19 min (99 k-points) and 25 min (340 k-points) on 16 vCPUs (Intel Xeon)."]}}